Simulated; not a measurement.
{"formula": "Sr3Au4Sn7", "space_group": "C2/m", "property": "Mössbauer parameters", "of": {"nucleus": "197Au"}, "method": {"name": "r²SCAN", "program": "dft", "known_error": "Those of linear gold(I) were 11 to 38% too small, and those of square-planar gold(III) up to 1.9 mm/s off, most of all where the measured one is near zero."}, "notes": ["Spin–orbit coupling is left out, which can move the gradients at and beside Au and Sn. In our tests it moved some heavy elements' by next to nothing, and Bi's in Bi₂Se₃ by over half.", "The line was fitted to shifts from −1.47 to +2.45 mm/s, so one outside that range may be further off.", "The remaining notes are on the crystal's structure and ground state.", "r²SCAN puts grey tin, the reference for Sn, about 0.1 eV per atom too far below white tin, the metal (against the real difference in Mehl et al., arXiv:2010.07168). So a metal's formation energy can be about 0.1 eV too high for each Sn atom, as our fit to measured intermetallics also finds, with a wide scatter. That changes its energy above the hull only where elemental Sn is a competing phase."], "caution": "Some of these results are doubtful; see the notes after them.", "values": {"sites": {"Au1": {"isomer_shift_mm_per_s": null, "quadrupole_splitting_mm_per_s": 0.93, "Vzz_1e21_V_per_m2": 8.18, "asymmetry": 0.66, "Vzz_axis": "at 57° to its shortest bond (to Sn)"}, "Au2": {"isomer_shift_mm_per_s": null, "quadrupole_splitting_mm_per_s": -0.39, "Vzz_1e21_V_per_m2": -3.62, "asymmetry": 0.39, "Vzz_axis": "at 13° to its shortest bond (to Sn)"}}}, "structure": {"cell": {"a": 17.75, "b": 4.609, "c": 10.755, "beta": 125.09}, "sites": [["Sr", "2a", 0, 0, 0], ["Sr", "4i", 0.3177, 0, 0.3142], ["Au", "4i", 0.1311, 0, 0.8618], ["Au", "4i", 0.348, 0, 0.7326], ["Sn", "2c", 0, 0, 0.5], ["Sn", "4i", 0.1685, 0, 0.4356], ["Sn", "4i", 0.3181, 0, 0.9556], ["Sn", "4i", 0.503, 0, 0.7264]], "relaxed_in": "r²SCAN", "starting_structure": "a calculated one from the Alexandria database"}, "ground_state": {"method": "r²SCAN", "program": "dft", "energy_above_hull_meV_per_atom": 27, "magnetic_order": "none"}, "notes_on_the_results": {"notes": ["The parameters are for atoms at rest. Velocities are for the γ ray of 77.3 keV. The splitting has the sign of eQVzz, for the ground level's tabulated quadrupole moment Q of +547 mb (Stone, IAEA, INDC(NDS)-0833, 2021). A site's number counts its element's sites in the structure's order.", "At Au1 the isomer shift comes out as +3.23 mm/s.", "At Au2 the isomer shift comes out as +3.37 mm/s.", "At Au2, a coarser mesh of k-points changes the quadrupole splitting by 0.04 mm/s.", "By Löwdin's projections in the DFT code, Au1's d orbitals hold 9.63 electrons, and dxy + dx²−y² − (dxz + dyz)/2 − dz² is 0.00, with z along the axis of Vzz; Au2's d orbitals hold 9.62 electrons, and dxy + dx²−y² − (dxz + dyz)/2 − dz² is 0.00, with z along the axis of Vzz. These counts move charge from anions to cations, so they compare only between sites with like neighbours, and to about 0.03 electron. A positive imbalance makes Vzz more positive, but uneven p orbitals, which aren't counted, often outweigh it.", "The isomer shift is against a source in Pt, from the density at the nucleus by a straight line that is fitted to the measured shifts of 12 sites. It misses those by nearly a fifth of their range, so the shift isn't given as a value."]}, "run_times": {"this_property": ["r²SCAN single point with electric field gradients (14 atoms, 576 k-points): 50 s on 16 vCPUs (Intel Xeon).", "r²SCAN single point with electric field gradients on a coarser k-mesh as a check (14 atoms, 288 k-points): 4.2 min on 4 vCPUs (Intel Xeon).", "r²SCAN single point (14 atoms, 288 k-points): 30 s on 16 vCPUs (AMD EPYC).", "Together these used 38 vCPU-minutes."]}}